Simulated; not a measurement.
{"material": "P6₃/mmc Zr(0001) on Pm-3m YPt₃(111)", "family": "joints between two conductors", "design": {"substrate": "YPt3", "film": "Zr", "fit": 1}, "method": "One abrupt interface between two stoichiometric slabs in vacuum, at 0 K, with the film strained to the substrate. Indices are on the axes of each space group's standard setting. Each crystal was relaxed beforehand in r²SCAN+rVV10 in VASP. The learned potential PET-MAD ranked its faces and endings, and with D3 chose the arrangement, and but for magnetic metals and some other magnets set the film's thinning and inner displacements and each slab's far face, which DFT holds as they are. On earlier builds of our DFT code (PAW, 480 eV, dipole correction), r²SCAN+rVV10 first relaxed up to 6 Å on each side of the interface, and the same atoms of each slab alone, for up to three pairs of endings. The values are those of the pair with the highest work of separation less the cost of its two cuts, which is the potential's less what the bare slabs gain in DFT.", "check_against_measurements": {"summary": "The works were compared with published values for 30 pairs. The 6 pairs of solid elements, whose values rest on estimated surface energies, were 0.27 J/m² off (root mean square), but the 24 of a metal on a carbide, nitride or boride, mostly measured as liquid drops and then raised by 28% (the median by which the solid metals' calculated surface energies exceed their liquids' measured surface tensions), were 1.3 J/m² too high on average, and their differences hardly beat predicting none (1.15 against 1.26 J/m²). The work functions of 41 faces, nearly all of elements, were 0.31 eV off, and 0.11 eV too low on average. Works between other compounds, and the distance, are unchecked. About a fifth of the library was added after this comparison: most of its magnets, ordered alloys and semimetals, every crystal of over 24 atoms, and those with Pr, Nd or a noble gas.", "properties": {"work of separation": {"bar": "missed, with an error in a change of 1.18 J/m², against a bar of 0.45 and 1.44 for predicting no change", "least_change_taken_as_resolved": "1.45 J/m²"}, "contact potential": {"bar": "missed, with an error in a change of 0.41 eV, against a bar of 0.30 and 0.82 for predicting no change", "least_change_taken_as_resolved": "0.45 eV"}}}, "warnings": ["Nothing tests how far the two crystals would react in time, or whether this interface could be grown. Other faces, endings or oxygen contents can give very different values."], "caution": "Some of these results are doubtful; see the notes after them.", "substrate": {"formula": "YPt3", "space_group": "Pm-3m", "lattice_lengths_A": [4.088, 4.088, 4.088], "face": "(111)", "cells_in_the_ending": 1, "outer_planes_before_relaxing": "YPt₃, YPt₃ at 2.4 Å", "on_the_relaxed_bare_face": "each element's outermost atom lies at a depth of 0.0 Å for Y and 0.2 Å for Pt", "bare_work_function_eV": 4.39}, "film": {"formula": "Zr", "space_group": "P6_3/mmc", "lattice_lengths_A": [3.236, 3.236, 5.14], "face": "(0001)", "cells_in_the_ending": 1, "outer_planes_before_relaxing": "Zr, Zr at 2.6 Å", "note": "The lattice lengths are the unstrained crystal's, and the bare levels the strained film's.", "bare_work_function_eV": 4.3}, "fit": "3 cells of Zr(0001) on 1 of YPt₃(111), with [01-10] along [10-1], in 28.9 Å² and 35 atoms; the film is strained by +3.1% and +3.1% in the plane and −2.0% along its normal", "values": {"work_of_separation_J_per_m2": 4.32, "shortest_distance_across_A": 2.63, "contact_potential_eV": -0.09}, "standard_errors": {}, "definitions": {"work_of_separation_J_per_m2": "The energy to part the interface into two relaxed slabs, with the film still strained.", "shortest_distance_across_A": "The shortest distance between an atom of the substrate and one of the film.", "contact_potential_eV": "The film's work function less the substrate's, on the bare faces that join."}, "search": ["the learned potential PET-MAD, with D3's dispersion, relaxed 32 placings, and has a work of separation of 4.31 J/m² for this one", "YPt₃ ends, before relaxing and in one cell of its face, in YPt₃, YPt₃ at 2.4 Å", "Zr ends, before relaxing and in one cell of its face, in Zr, Zr at 2.6 Å"], "other_endings": [], "bonding": "shortest distance across 2.63 Å (Zr–Pt, the film's atom first); contacts within 1.17 times their covalent radii and 0.7 Å of both atoms' shortest: Zr–Pt 24.2 per nm² at 2.63–3.24 Å, Zr–Y 3.5 per nm² at 2.96 Å", "structure": {"cell_A": [[5.782, 0.0, 0.0], [-2.891, 5.007, 0.0], [0.0, 0.0, 35.84]], "symbols": "Y Pt Pt Pt Y Pt Pt Pt Y Pt Pt Pt Y Pt Pt Pt Y Pt Pt Pt Zr Zr Zr Zr Zr Zr Zr Zr Zr Zr Zr Zr Zr Zr Zr", "substrate_atoms": 20, "positions_from_the_learned_potential_A": [[-0.0, 3.34, 6.87], [4.35, 0.83, 7.1], [2.89, 3.36, 7.1], [1.44, 0.83, 7.1], [0.0, 0.0, 9.41], [1.43, 2.52, 9.4], [-0.0, 4.99, 9.4], [-1.43, 2.52, 9.4], [2.89, 1.67, 11.75], [-1.45, 4.17, 11.75], [0.0, 1.67, 11.75], [1.45, 4.17, 11.75], [-0.02, 3.31, 14.14], [4.33, 0.82, 14.1], [2.87, 3.33, 14.1], [1.46, 0.84, 14.11], [0.05, 0.04, 16.33], [1.44, 2.54, 16.68], [0.01, 4.96, 16.63], [4.17, 2.4, 16.59], [2.49, 4.69, 28.97], [3.46, 3.02, 26.59], [2.5, 4.69, 24.02], [3.52, 2.93, 21.49], [2.44, 4.65, 19.3], [2.49, 1.35, 28.97], [0.57, 4.69, 26.59], [2.5, 1.35, 24.02], [0.47, 4.68, 21.5], [2.54, 1.38, 18.89], [-0.4, 3.02, 28.97], [0.57, 1.35, 26.59], [-0.4, 3.02, 24.02], [0.62, 1.44, 21.46], [-0.34, 3.08, 18.82]], "relaxed_positions_A": [[-0.0, 3.34, 6.87], [4.35, 0.83, 7.1], [2.89, 3.36, 7.1], [1.44, 0.83, 7.1], [0.0, 0.0, 9.41], [1.43, 2.52, 9.4], [-0.0, 4.99, 9.4], [-1.43, 2.52, 9.4], [2.89, 1.67, 11.75], [-1.45, 4.17, 11.75], [0.0, 1.67, 11.75], [1.45, 4.17, 11.75], [-0.01, 3.33, 14.16], [4.31, 0.85, 14.09], [2.89, 3.33, 14.1], [1.49, 0.86, 14.12], [0.02, 0.06, 16.26], [1.45, 2.54, 16.73], [-0.0, 4.98, 16.64], [4.17, 2.44, 16.61], [2.46, 4.6, 28.93], [3.43, 2.92, 26.55], [2.47, 4.6, 23.98], [3.47, 2.92, 21.46], [2.41, 4.51, 19.12], [2.46, 1.26, 28.93], [0.54, 4.59, 26.55], [2.47, 1.26, 23.98], [0.52, 4.58, 21.47], [2.55, 1.3, 18.94], [-0.43, 2.93, 28.93], [0.54, 1.26, 26.55], [-0.42, 2.93, 23.98], [0.54, 1.29, 21.41], [-0.38, 3.01, 18.86]], "largest_force_eV_per_A": 0.053}, "notes_on_the_results": {"warnings": [""]}, "run_times": ["structure search with the learned potential PET-MAD and D3 (35 atoms): 106 s on 16 vCPUs (AMD EPYC).", "r²SCAN+rVV10 relaxation of a slab in our DFT code, 2 runs (20 to 35 atoms): 20 to 128 s each on 16 vCPUs (AMD EPYC).", "r²SCAN+rVV10 single point of a slab in our DFT code, 2 runs (20 to 35 atoms): 25 to 53 s each on 16 vCPUs (AMD EPYC).", "r²SCAN+rVV10 relaxation of a slab in our DFT code (15 atoms): 75 s on 16 vCPUs (AMD EPYC).", "r²SCAN+rVV10 single point of a slab in our DFT code (15 atoms): 42 s on 16 vCPUs (AMD EPYC).", "r²SCAN+rVV10 single point of a slab in our DFT code, 4 runs (15 to 35 atoms): 115 to 479 s each on 8 vCPUs (Intel Xeon).", "r²SCAN+rVV10 relaxation of a slab in our DFT code (15 atoms): 134 s on 8 vCPUs (Intel Xeon)."]}